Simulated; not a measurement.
{"formula": "Y3GeO7", "space_group": "C222_1", "property": "magnetic ground state among collinear orders", "method": {"name": "r²SCAN", "program": "dft", "known_error": "On insulators without a U in our tests, it told rightly whether a magnet has a net moment or is an antiferromagnet in 124 of 135, missed measured ordered moments by 0.4 μB on average, and gave an order to 9 of 22 that really have none. Its competing phases and elements may have used one too. Put on one zero, their energies agreed within 0.13 meV per atom in nine of ten, but about one magnetic run in fifty ended in another state."}, "notes": ["The moments are spins alone, and a site's is that within a sphere whose radius is about 0.4 of its atom's shortest bond.", "A label such as O4 counts that element's sites, in the structure's order.", "Where the moments lie on non-metals, the gap in r²SCAN can be far narrower than a hybrid functional's."], "caution": "Some of these results are doubtful; see the notes after them.", "values": {"magnetic_order": "ferromagnetic", "kind_of_order_is_decided_in_this_method": false, "net_moment_μB_per_formula_unit": 1.0, "magnetisation_T": 0.084, "site_moments_μB": {"O4": 0.42}, "list_of_orders": [{"order": "parallel spins", "energy_meV_per_magnetic_atom": 0}, {"order": "spins opposed in all of the O4–O4 pairs at 4.27 Å and all at 4.68 Å", "energy_meV_per_magnetic_atom": 0.4}, {"order": "spins opposed in half of the O4–O4 pairs at 4.27 Å and none at 4.68 Å", "energy_meV_per_magnetic_atom": 1.2}, {"order": "spins opposed in all of the O4–O4 pairs at 4.27 Å and half at 4.68 Å", "energy_meV_per_magnetic_atom": 1.2}]}, "structure": {"cell": {"a": 7.468, "b": 10.108, "c": 7.345}, "sites": [["Y", "4a", 0.0271, 0, 0], ["Y", "8c", 0.2289, 0.272, 0.7549], ["Ge", "4a", 0.4863, 0, 0], ["O", "4b", 0, 0.134, 0.25], ["O", "4b", 0, 0.5609, 0.25], ["O", "4b", 0, 0.8625, 0.25], ["O", "8c", 0.189, 0.3874, 0.0317], ["O", "8c", 0.1964, 0.3749, 0.4744]], "relaxed_in": "r²SCAN", "starting_structure": "a calculated one from the Alexandria database"}, "ground_state": {"method": "r²SCAN", "program": "dft", "energy_above_hull_meV_per_atom": 92}, "notes_on_the_results": {"notes": ["By their coarse meshes of k-points, the list's energies can be several meV off.", "The magnetic order is undecided, since the lowest states are too close to rank with confidence. One of them has opposed spins and no net moment, and the values are for another.", "This is the lowest state found from 13 collinear starts. The list's distances and energies, per magnetic atom, are from rougher runs with fewer k-points, on the structure relaxed from parallel spins. With the full k-points, and relaxed only where that promised a gain, the best other state lies 0.4 meV per magnetic atom higher. The gap depends on the order: in r²SCAN and on the same k-points, another state, with opposed spins and no net moment, has a gap that is 0.09 eV wider. The list leaves out further states, from +1.4 up. The atoms that count as magnetic here are 2/7 of the O."]}}